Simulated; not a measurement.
{"formula": "RbTlS3", "space_group": "P2_1", "property": "band gap", "method": {"name": "HSE06, without phonons or spin–orbit coupling, but for the values that name the coupling", "program": "dft", "known_error": "In our tests on 150 semiconductors to which it gave 1 to 4 eV, HSE06 missed the measured gap by 0.3 eV on average, and was up to about 1 eV too narrow in ionic ones."}, "notes": ["HSE06's band edges were sought on its k-mesh, at points where the ground state's bands lie at or near their edges, and where its own levels pointed to a narrower gap. So a place that symmetry doesn't fix is usually taken from those bands, and is only rough.", "The change that spin–orbit coupling makes to the gap is from HSE06 made self-consistent with it.", "Coordinates of k are in the reciprocal axes of the conventional cell."], "structure": {"cell": {"a": 5.172, "b": 7.063, "c": 8.259, "beta": 97.05}, "sites": [["Rb", "2a", 0.2355, 0, 0.3876], ["Tl", "2a", 0.4836, 0.0642, 0.8915], ["S", "2a", 0.0999, 0.8517, 0.7641], ["S", "2a", 0.2022, 0.521, 0.3353], ["S", "2a", 0.315, 0.3982, 0.8562]], "relaxed_in": "r²SCAN+rVV10", "starting_structure": "a calculated one from the Alexandria database"}, "values": {"band_gap_eV": 1.82, "gap_type": "indirect", "valence_top_at": "near k = (0.5, 0.2, 0)", "conduction_bottom_at": "near k = (0.23, 0, 0.01)", "least_direct_gap_eV": 1.93, "least_direct_gap_at": "zone-boundary point k = (0.5, 0, 0)", "band_gap_with_spin_orbit_eV": 1.8, "least_direct_gap_with_spin_orbit_eV": 1.91}, "ground_state": {"method": "r²SCAN+rVV10", "program": "dft", "energy_above_hull_meV_per_atom": 63, "band_gap_eV": 1.22, "band_gap_with_spin_orbit_eV": 1.21, "magnetic_order": "none"}, "run_times": {"this_property": ["HSE06 single point with band energies, 2 runs (10 atoms): 14 s (18 k-points, bands at 3 k-points) and 29 s (54 k-points, bands at 6 k-points) on 16 vCPUs (Intel Xeon).", "HSE06+SOC single point with band energies (10 atoms, 18 k-points, bands at 3 k-points): 1.8 min on 16 vCPUs (Intel Xeon).", "Together these used 39 vCPU-minutes."]}}